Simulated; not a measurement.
{"material": "amorphous SiO₂/largely crystalline HfO₂ with an oxide layer of Sr, at 3.6×10¹⁴ cations/cm²", "family": "thinner and thicker dipole layers between amorphous silica and largely crystalline hafnia", "design": {"dopant": "Sr", "codopant": null, "share": 50, "cations": 4}, "added_cations_1e14_per_cm2": {"Sr": 3.63}, "method": "Learned potentials made this structure. NEP89 quenched the two films, and PET-MAD relaxed them, and then, with every mass set to 25 u, melted the middle of the stack at 5000 K, held it at 3200 K for 4.5 ps, cooled it to 1400 K in 9 ps and then to 100 K, and relaxed it. r²SCAN at 500 eV (PAW, Γ point, dipole correction) then relaxed it for up to 12 steps, towards 0.12 eV/Å. Atoms tagged 0 stayed where the potentials put them, and those tagged 2 moved as one body. The undoped stacks' and crystalline oxides' values were calculated beforehand in the DFT code, with the same PAW files. A threshold shift is the vacuum step of a blank, which is the same stack with a layer of HfO₂, less this stack's. The blank's layer has as many cations as this one. What HSE06 adds to the blank is taken from a blank with eight. No cell was tested for whether bonds still join the silica to the hafnia.", "check_against_measurements": "At this dose the method failed its check. With La, Al and Y, mean shifts from the blank were 0.165 V off, where predicting no shift gives 0.166, though the three came out in the measured order. From the stack with no layer, which wasn't the check's zero, they were 0.05 V off. The measured values were interpolated or scaled from other doses, and the other elements and quantities are unchecked at this one. Measured with Sr alone, in other stacks: the most negative of five caps of unknown dose (Kirsch et al., Applied Physics Letters, 2008), whose shifts were 0.25 to 0.6 V in size (Sivasubramani et al., VLSI Symposium 2007).", "limits": "There is no silicon channel, gate metal or fixed charge, and the layer was put at the interface by hand. The potentials have no explicit long-range electrostatics. PET-MAD's energies favour large dipoles more than r²SCAN's do, so it probably exaggerates differences between layers. The slab's free faces can set its gap. The melt's height is fixed by an assumed volume for each oxide, which the added thickness mostly repeats.", "note": "This is one small glass. Its step scatters from glass to glass by 0.6 to 1.2 V, depending on the layer, so only the mean of many is a prediction. A state's shares are as the DFT code divides it among the atoms, and another division would give other shares.", "zero_of_the_shifts": "The blank only adds HfO₂ to HfO₂, which should shift nothing, yet its vacuum step lies 0.21 ± 0.05 V from that of the stack with no layer, for an unknown cause. So the zero of these shifts is unsure by about that much, and those from the blank were mostly more negative than the measured ones.", "threshold_shift_of_all_cells_V": {"mean": -0.639, "standard_error": 0.076, "cells": 128, "mean_from_the_stack_with_no_layer": -0.425}, "r2SCAN": {"vacuum_step_hafnia_less_silica_eV": -0.499, "slab_gap_eV": 4.153, "highest_filled_state_shares": {"Si": 0.0, "O": 0.94, "Hf": 0.06, "Sr": 0.0}, "lowest_empty_state_shares": {"Si": 0.14, "O": 0.66, "Hf": 0.12, "Sr": 0.08}, "threshold_shift_V": -1.244, "largest_force_left_eV_per_angstrom": 0.06, "dopants": {"Sr": {"effective_coordination_number": 4.97, "oxygen_bond_angstrom": 2.569, "share_of_its_oxygens_on_Si": 0.65, "share_of_its_oxygens_on_Hf": 0.6}}, "Si_O_Si_bridges": 41, "oxygens_on_one_Si": 14, "O_O_bonds": 0}, "structure_from_the_learned_potentials": {"cell_angstrom": [10.5, 10.5, 28.0], "elements": "Si O O O O O O Si O Si O O Si O Si Si O O O O O O O Si O Si Si Si O Si O O Si O Si O O O Si Si O O O O O O Si Si O O O O O O Si Si O O O O O Si Si O O O O Si O Si O Si O Hf Hf O Hf Hf Hf O O Hf Hf O O Hf Hf O Hf O O O O O O O Hf O Hf Hf O O O Hf O O O O O O Hf O O Hf O O O Hf O O O Hf O O O Hf O Hf O O O O O O O Hf Hf O Hf Hf O O O O Sr Sr O O O Sr Sr O", "tags": "00010101010100010110011010101001110000010110100111100011001011001011111012222121222122121121212221111221221122111111122222211221112121211221211111111111", "positions_angstrom": [[4.192, 7.309, 6.369], [10.113, 2.678, 7.045], [5.676, 0.878, 5.247], [8.138, 7.556, 14.907], [7.445, 2.252, 6.753], [4.693, 8.613, 14.884], [2.158, 2.069, 6.524], [6.737, 1.452, 15.332], [2.629, 6.923, 6.142], [2.42, 4.054, 15.478], [1.363, 6.406, 8.47], [2.333, 5.439, 10.8], [7.486, 5.762, 8.704], [6.693, 7.176, 8.59], [5.198, 10.013, 6.066], [8.473, 0.302, 9.88], [8.448, 8.192, 6.503], [7.662, 5.394, 10.264], [8.9, 5.998, 12.76], [10.499, 6.681, 6.102], [5.989, 3.708, 5.379], [3.708, 3.266, 10.331], [0.891, 7.602, 10.821], [3.377, 1.341, 7.319], [0.044, 1.315, 13.228], [1.363, 6.176, 6.842], [0.497, 0.761, 11.809], [5.959, 2.256, 6.129], [6.676, 8.835, 12.416], [1.162, 3.162, 7.205], [6.44, 9.789, 7.087], [4.922, 0.074, 12.047], [1.062, 6.153, 10.079], [9.99, 8.387, 13.04], [8.837, 1.728, 7.35], [5.156, 6.067, 6.01], [8.263, 9.516, 8.906], [6.666, 4.734, 7.749], [5.213, 7.354, 9.207], [8.834, 5.039, 11.362], [4.788, 8.552, 5.463], [4.656, 4.752, 12.237], [4.707, 5.962, 9.904], [4.737, 2.256, 7.229], [7.023, 0.344, 10.658], [1.644, 3.34, 8.761], [6.424, 5.077, 6.155], [5.969, 9.666, 11.202], [9.73, 0.271, 10.874], [2.141, 4.674, 16.993], [1.205, 2.999, 15.366], [8.926, 6.031, 8.02], [8.643, 1.626, 8.957], [3.774, 10.405, 6.735], [1.708, 6.742, 14.669], [9.303, 7.151, 13.878], [4.245, 7.67, 7.967], [7.83, 5.786, 5.655], [5.276, 8.669, 10.149], [1.404, 4.589, 6.519], [1.954, 7.635, 13.31], [0.939, 8.359, 12.246], [8.938, 6.659, 6.51], [8.978, 0.225, 6.738], [8.472, 3.601, 11.942], [2.813, 1.052, 8.817], [10.248, 5.285, 10.546], [2.42, 2.344, 9.789], [1.478, 1.808, 10.987], [3.864, 4.901, 10.859], [3.98, 3.673, 15.51], [8.029, 9.513, 7.295], [9.716, 1.688, 16.987], [9.527, 1.5, 22.326], [4.28, 9.333, 21.225], [0.781, 7.894, 22.75], [6.028, 1.498, 22.327], [0.738, 2.967, 17.56], [9.527, 6.749, 22.325], [2.668, 9.861, 16.896], [2.529, 8.216, 20.933], [7.777, 9.336, 21.228], [2.529, 6.746, 22.322], [4.253, 4.398, 18.954], [0.775, 5.453, 22.692], [0.778, 4.082, 21.224], [9.549, 5.714, 18.666], [7.773, 5.456, 22.698], [2.522, 0.388, 18.642], [0.801, 9.63, 19.119], [7.779, 2.648, 22.752], [5.657, 1.473, 14.125], [6.029, 2.968, 20.937], [2.59, 2.082, 17.36], [7.78, 7.897, 22.753], [4.278, 7.894, 22.751], [7.777, 4.086, 21.226], [4.476, 1.556, 18.884], [7.678, 8.383, 16.773], [6.079, 0.287, 18.659], [5.968, 9.428, 17.149], [2.528, 2.966, 20.931], [4.276, 2.645, 22.751], [5.736, 9.857, 13.865], [7.774, 0.206, 22.701], [9.516, 0.247, 20.741], [2.259, 5.223, 14.331], [7.296, 10.42, 15.113], [0.781, 2.644, 22.75], [2.524, 0.242, 20.74], [2.349, 5.839, 18.663], [9.553, 4.323, 17.149], [5.829, 6.902, 16.688], [4.423, 2.982, 17.491], [7.793, 1.562, 18.737], [4.02, 6.912, 18.402], [6.028, 1.639, 16.825], [0.779, 9.332, 21.224], [9.527, 8.22, 20.937], [6.024, 0.245, 20.741], [0.775, 0.203, 22.694], [4.278, 4.083, 21.224], [2.525, 5.492, 20.739], [7.78, 9.538, 19.088], [6.162, 4.208, 17.174], [6.029, 6.746, 22.326], [6.022, 5.495, 20.739], [5.975, 5.795, 18.381], [0.74, 1.561, 18.963], [0.072, 6.57, 14.797], [4.279, 0.203, 22.696], [7.954, 6.862, 18.122], [6.029, 8.219, 20.937], [4.238, 9.542, 19.042], [9.516, 5.496, 20.74], [7.926, 3.067, 17.454], [9.59, 0.204, 18.6], [9.528, 2.97, 20.937], [2.528, 1.497, 22.324], [4.112, 8.444, 16.959], [4.278, 5.452, 22.695], [0.678, 6.825, 18.472], [7.796, 4.415, 19.09], [0.771, 4.319, 19.142], [9.704, 3.445, 14.048], [5.898, 2.565, 11.925], [7.784, 2.679, 15.329], [9.348, 9.459, 16.939], [1.382, 9.891, 12.051], [0.47, 0.083, 15.361], [4.922, 5.991, 14.509], [2.623, 7.234, 15.884]]}, "structure_after_r2SCAN": {"cell_angstrom": [10.5, 10.5, 28.0], "elements": "Si O O O O O O Si O Si O O Si O Si Si O O O O O O O Si O Si Si Si O Si O O Si O Si O O O Si Si O O O O O O Si Si O O O O O O Si Si O O O O O Si Si O O O O Si O Si O Si O Hf Hf O Hf Hf Hf O O Hf Hf O O Hf Hf O Hf O O O O O O O Hf O Hf Hf O O O Hf O O O O O O Hf O O Hf O O O Hf O O O Hf O O O Hf O Hf O O O O O O O Hf Hf O Hf Hf O O O O Sr Sr O O O Sr Sr O", "tags": "00010101010100010110011010101001110000010110100111100011001011001011111012222121222122121121212221111221221122111111122222211221112121211221211111111111", "positions_angstrom": [[4.192, 7.309, 6.369], [10.113, 2.678, 7.045], [5.676, 0.878, 5.247], [8.222, 7.389, 14.799], [7.445, 2.252, 6.753], [4.716, 8.336, 14.613], [2.158, 2.069, 6.524], [6.788, 1.478, 14.96], [2.629, 6.923, 6.142], [2.659, 4.057, 15.038], [1.363, 6.406, 8.47], [2.374, 5.373, 10.787], [7.486, 5.762, 8.704], [6.693, 7.176, 8.59], [5.198, 10.013, 6.066], [8.475, 0.298, 9.868], [8.448, 8.192, 6.503], [7.672, 5.4, 10.252], [8.965, 5.905, 12.681], [10.499, 6.681, 6.102], [5.989, 3.708, 5.379], [3.743, 3.238, 10.277], [0.991, 7.554, 10.83], [3.377, 1.341, 7.319], [-0.007, 1.261, 13.122], [1.363, 6.176, 6.842], [0.502, 0.751, 11.723], [5.959, 2.256, 6.129], [6.699, 8.765, 12.334], [1.162, 3.162, 7.205], [6.44, 9.789, 7.087], [4.91, -0.013, 11.992], [1.116, 6.113, 10.072], [10.037, 8.335, 12.97], [8.837, 1.728, 7.35], [5.156, 6.067, 6.01], [8.263, 9.516, 8.906], [6.666, 4.734, 7.749], [5.213, 7.354, 9.207], [8.88, 4.979, 11.278], [4.788, 8.552, 5.463], [4.785, 4.693, 12.137], [4.714, 5.953, 9.863], [4.737, 2.256, 7.229], [7.035, 0.338, 10.648], [1.644, 3.34, 8.761], [6.424, 5.077, 6.155], [5.987, 9.632, 11.162], [9.776, 0.214, 10.782], [2.42, 4.535, 16.617], [1.415, 3.058, 14.896], [8.926, 6.031, 8.02], [8.643, 1.626, 8.957], [3.774, 10.405, 6.735], [1.851, 6.746, 14.584], [9.411, 7.05, 13.787], [4.245, 7.67, 7.967], [7.83, 5.786, 5.655], [5.263, 8.686, 10.092], [1.404, 4.589, 6.519], [2.031, 7.826, 13.363], [1.004, 8.369, 12.215], [8.938, 6.659, 6.51], [8.978, 0.225, 6.738], [8.527, 3.518, 11.78], [2.813, 1.052, 8.817], [10.287, 5.252, 10.468], [2.433, 2.346, 9.776], [1.479, 1.83, 10.96], [3.916, 4.863, 10.817], [4.199, 3.625, 15.064], [8.029, 9.513, 7.295], [9.81, 1.674, 16.498], [9.653, 1.386, 21.879], [4.405, 9.22, 20.778], [0.906, 7.781, 22.302], [6.154, 1.385, 21.879], [0.888, 2.911, 17.064], [9.653, 6.636, 21.878], [2.828, 9.803, 16.482], [2.655, 8.103, 20.485], [7.902, 9.223, 20.781], [2.654, 6.632, 21.875], [4.389, 4.293, 18.577], [0.9, 5.34, 22.244], [0.904, 3.969, 20.776], [9.699, 5.599, 18.24], [7.899, 5.342, 22.251], [2.644, 0.328, 18.194], [0.93, 9.562, 18.675], [7.905, 2.535, 22.305], [5.516, 1.398, 13.982], [6.154, 2.855, 20.489], [2.72, 1.983, 16.888], [7.905, 7.784, 22.305], [4.403, 7.781, 22.304], [7.902, 3.972, 20.779], [4.57, 1.489, 18.456], [7.779, 8.326, 16.661], [6.184, 0.271, 18.216], [6.068, 9.498, 16.621], [2.654, 2.853, 20.484], [4.402, 2.532, 22.303], [5.735, 9.765, 13.794], [7.899, 0.093, 22.253], [9.642, 0.133, 20.294], [2.534, 5.356, 14.051], [7.451, 10.524, 14.675], [0.906, 2.531, 22.303], [2.649, 0.128, 20.293], [2.473, 5.803, 18.211], [9.667, 4.267, 16.664], [6.006, 6.958, 16.5], [4.52, 2.952, 17.076], [7.952, 1.46, 18.328], [4.19, 6.814, 18.151], [6.206, 1.668, 16.511], [0.904, 9.219, 20.777], [9.652, 8.107, 20.49], [6.149, 0.132, 20.293], [0.9, 0.09, 22.246], [4.404, 3.97, 20.776], [2.65, 5.378, 20.292], [7.85, 9.405, 18.59], [6.264, 4.231, 16.755], [6.154, 6.633, 21.878], [6.148, 5.382, 20.292], [6.103, 5.701, 18.092], [0.855, 1.489, 18.457], [0.218, 6.46, 14.63], [4.404, 0.09, 22.249], [8.072, 6.748, 17.914], [6.155, 8.106, 20.49], [4.394, 9.452, 18.599], [9.641, 5.382, 20.292], [8.037, 2.998, 17.043], [9.732, 0.158, 18.15], [9.653, 2.857, 20.49], [2.654, 1.383, 21.876], [4.244, 8.349, 16.693], [4.403, 5.339, 22.248], [0.771, 6.747, 18.102], [7.931, 4.265, 18.666], [0.903, 4.222, 18.671], [9.788, 3.413, 13.873], [5.95, 2.506, 11.841], [7.725, 2.784, 14.884], [9.49, 9.393, 16.551], [1.41, 9.904, 11.978], [0.626, -0.143, 14.994], [5.461, 5.855, 14.317], [2.599, 7.124, 15.95]]}, "run_times": ["melt and quench of 2 cells with the learned potential PET-MAD, 64 runs (152 atoms): 2,214 to 6,472 s each on 4 vCPUs (AMD EPYC, Intel Xeon).", "r²SCAN relaxation, 128 runs (152 atoms): 79 to 532 s each on 16 vCPUs (AMD EPYC, Intel Xeon).", "HSE06 single point, 4 runs (152 atoms): 392 to 471 s each on 16 vCPUs (AMD EPYC)."]}